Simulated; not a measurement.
{"formula": "Mg4Au2In5", "space_group": "P2/m", "property": "orbital make-up of the electronic states", "method": {"name": "r²SCAN, with Löwdin's projections of the states", "program": "our DFT code", "known_error": "In our tests on 61 crystals, our DFT code and VASP agreed within 0.05 eV on a centre and 1 point on a share nine times in ten, but another choice of orbitals often changes a share by 10 to 60% of itself, and typically moves a centre by 0.1 eV, or by 0.3 for an early metal's d and 0.7 for a metal's p."}, "notes": ["Our DFT code projects the states on free atoms' orbitals, made orthogonal by Löwdin's method, and our own script averages over energy, so counts and shares are approximate.", "A shell's centre is the mean energy of the middle 80% of its filled states, over all its element's atoms, and its marks are the means around their 10% and 90% points. Its count includes its share of the bonds, so a formally empty shell has one too.", "Energies are from the Fermi level, and states are counted down to −12 eV, or −17 for In 5s and In 5p. A shell may have gaps between its marks, so its centre is a mean and needn't be a level. Weight in a distant band can pull a mark far out, and the centre too.", "Densities of states are of both spins, and are converged to about 5%, except beside narrow peaks and in dips. Those at the Fermi level are averaged over about 0.1 eV, so beside a steep edge they take in its tail.", "The rest of the states lies in shells that aren't named, such as most elements' outer s, or in no orbital, as between the atoms. Most metals' empty p shells aren't projected on, so their neighbours' counts and shares take in part of that weight.", "These states are calculated without spin–orbit coupling, which would split Au 5d and In 5p."], "values": {"filled_shells": {"Au 5d": {"electrons_per_atom": 9.8, "centre_eV": -5.32, "lower_mark_eV": -6.3, "upper_mark_eV": -4.1}, "In 5s": {"electrons_per_atom": 1.4, "centre_eV": -5.34, "lower_mark_eV": -8.5, "upper_mark_eV": -1.4}, "In 5p": {"electrons_per_atom": 2.5, "centre_eV": -3.13, "lower_mark_eV": -7.2, "upper_mark_eV": -0.6}}, "states_at_the_fermi_level_per_eV_per_atom": 0.31, "mean_states_per_eV_per_atom_in_ranges_from_the_fermi_level": {"−1.5 to 0 eV": 0.34, "−0.3 to 0 eV": 0.32, "0 to 0.3 eV": 0.35, "0 to 1.5 eV": 0.35}, "shares_at_the_fermi_level_percent": {"In 5p": 57, "In 5s": 14, "Au 5d": 3, "the rest": 26}, "states_at_the_fermi_level_per_eV_per_atom_of_its_element": {"Au 5d": 0.046, "In 5s": 0.096, "In 5p": 0.39}}, "structure": {"cell": {"a": 7.692, "b": 3.274, "c": 9.509, "beta": 92.87}, "sites": [["Mg", "2m", 0.2904, 0, 0.5732], ["Mg", "2m", 0.2955, 0, 0.1425], ["Au", "2n", 0.4125, 0.5, 0.3612], ["In", "1b", 0, 0.5, 0], ["In", "2n", 0.0321, 0.5, 0.3319], ["In", "2n", 0.353, 0.5, 0.8647]], "relaxed_in": "r²SCAN", "starting_structure": "a calculated one from the Alexandria database"}, "ground_state": {"method": "r²SCAN", "program": "our DFT code", "energy_above_hull_meV_per_atom": 17, "magnetic_order": "none"}, "notes_on_the_results": {"notes": ["Within 1.5 eV of the Fermi level the density of states, per eV and atom and averaged over about 0.1 eV, is highest (0.38) at −1.00 eV. Within 1.5 eV of the Fermi level it is lowest (0.31) at the Fermi level."]}, "run_times": {"this_property": ["Our DFT code, r²SCAN single point with density of states (11 atoms, 220 k-points, 1,260-point k-mesh for the density of states): 42 s on 16 vCPUs (AMD EPYC)."]}}